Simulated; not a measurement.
{"property": "how strain changes a point defect's energies", "host": "fcc Cu", "formula": "Cu", "defect": "Sc on a site of Cu", "symbol": "Sc_Cu", "method": "Plane-wave PAW DFT, in a supercell of 108 sites with 6×6×6 k-points, Methfessel–Paxton smearing of 0.2 eV and the defect's own symmetry, at 0 K and without vibrations, dispersion or spin–orbit coupling. It started on that site and was rattled and relaxed, and no other site was searched. PBEsol relaxed the atoms to 0.005 eV/Å without strain, and to 0.01 at each strain of the series. r²SCAN and RPBE each moved the atoms again, without strain. Each method has its own lattice and elastic constants, and its cutoff's middle is 390 eV in PBEsol, 450 eV in r²SCAN and 390 eV in RPBE. Each relaxed cell was searched for lower electronic states of that symmetry. A strained one starts from the unstrained structure and magnetic order, so another form may come lower under strain. Dipoles come from the stress less the perfect supercell's, averaged over the defect's own symmetry.", "known_error": "On about 4×4×4 k-points the main method (PBEsol, or RPBE in Fe, Co and Ni) missed 63 measured volumes of solutes and vacancies in elemental metals by just over 25% of their mean size on average, with every clear sign right, which narrowly fails a mark that was set beforehand. It was worst in iron and for both vacancies that were checked, whose contractions came out about twice the measured ones. No compound was checked. The series' departures from straight lines depend on the k-mesh, and are unsure.", "definitions": "Strain and stress are positive in tension. The conventional cell's a lies along x and its b in the plane of x and y, and tensors are listed as xx, yy, zz, yz, xz and xy. The elastic dipole is minus the formation energy's slope in the strain, with the atoms' chemical potentials fixed. The relaxation volume is that energy's slope in the pressure, where 1 Å³ is 6.24 meV/GPa. It's the crystal's change of volume at a fixed number of sites. An atom's listed neighbours are only its nearest, and may leave out bonds that are over about a tenth longer. Under biaxial strain the crystal is a film on the named plane with a free face, and under uniaxial stress a bar along the named direction with free sides, both by linear elasticity.", "notes": [], "host_crystal": {"space_group": "Fm-3m", "a_b_c_Å": {"PBEsol": [3.563, 3.563, 3.563], "r²SCAN": [3.576, 3.576, 3.576], "RPBE": [3.673, 3.673, 3.673]}, "volume_per_atom_Å3": {"PBEsol": 11.31, "r²SCAN": 11.43, "RPBE": 12.39}, "bulk_modulus_GPa": {"PBEsol": 168, "r²SCAN": 163, "RPBE": 124}, "elastic_constants_in_PBEsol_GPa": {"C11": 210, "C12": 148, "C44": 93}}, "structure_in_PBEsol": {"point_group_within_0.04_Å": "m-3m", "in_words": "One Sc has 12 Cu at 2.60 Å, and lies on a site of Cu, which in the perfect crystal has 12 neighbours at a mean 2.52 Å.", "nearest_atoms_Å": ["Sc 0.00 0.00 0.00", "Cu 1.84 1.84 0.00", "Cu 1.84 0.00 1.84", "Cu 1.84 0.00 -1.84", "Cu -1.84 1.84 0.00", "Cu -1.84 -1.84 0.00", "Cu 0.00 -1.84 -1.84", "Cu -1.84 0.00 1.84", "Cu 0.00 1.84 1.84", "Cu 0.00 -1.84 1.84", "Cu 1.84 -1.84 0.00", "Cu -1.84 0.00 -1.84", "Cu 0.00 1.84 -1.84"]}, "Bader_charges_and_volumes_in_PBEsol": "Sc +1.39 e and 9.8 Å³", "elastic_dipole_eV": {"PBEsol": [9.2, 9.2, 9.2, 0.0, 0.0, 0.0], "r²SCAN": [9.5, 9.5, 9.5, 0.0, 0.0, 0.0], "RPBE": [7.6, 7.6, 7.6, 0.0, 0.0, 0.0]}, "relaxation_volume_Å3": {"PBEsol": 8.8, "r²SCAN": 9.4, "RPBE": 9.9}, "slopes_of_the_formation_energy": {"meV_per_%_of_biaxial_strain": {"(1 1 1)": {"PBEsol": -117, "r²SCAN": -123, "RPBE": -100}}, "meV_per_%_of_strain_under_uniaxial_stress": {"[1 0 0]": {"PBEsol": -16, "r²SCAN": -16, "RPBE": -14}}}, "agreement_of_the_methods": "Each of the defect's volumes and slopes has 3 methods. Of the 3 that aren't close to zero, they agree on every sign, and their range is a median 11% of the largest size.", "series_in_PBEsol": {"hydrostatic_pressure": {"volume_change_%": [-1.5, 0.0, 1.5], "pressure_GPa": [2.62, 0.0, -2.42], "defect": {"change_in_formation_energy_meV": [140, 0, -136], "mean_distance_from_Sc_to_its_12_nearest_Cu_Å": [2.587, 2.6, 2.614]}}, "biaxial_strain_on_(1 1 1)": {"strain_%": [-2.0, -1.0, 0.0, 1.0, 2.0], "stress_GPa": [-7.39, -3.45, 0.0, 3.0, 5.59], "volume_change_per_unit_strain": 1.28, "defect": {"change_in_formation_energy_meV": [232, 116, 0, -118, -236], "mean_distance_from_Sc_to_its_12_nearest_Cu_Å": [2.576, 2.588, 2.6, 2.613, 2.626]}}, "uniaxial_stress_along_[1 0 0]": {"strain_%": [-1.0, 0.0, 1.0], "stress_GPa": [-0.84, 0.0, 0.92], "volume_change_per_unit_strain": 0.17, "defect": {"change_in_formation_energy_meV": [14, 0, -18], "mean_distance_from_Sc_to_its_12_nearest_Cu_Å": [2.599, 2.6, 2.602]}}}, "run_times": ["PBEsol relaxation, in the DFT code (108 atoms): 110 s on 16 vCPUs (AMD EPYC).", "PBEsol relaxation and search for lower states of the perfect supercell, in the DFT code (108 atoms): 97 s on 16 vCPUs (AMD EPYC).", "PBEsol relaxation and search for lower states, in the DFT code (108 atoms): 334 s on 16 vCPUs (AMD EPYC).", "PBEsol relaxations and searches for lower states under strain of the perfect supercell, in the DFT code, 3 runs (108 atoms): 188 to 778 s each on 16 vCPUs (AMD EPYC).", "PBEsol relaxations and searches for lower states under strain, in the DFT code, 3 runs (108 atoms): 564 to 2,223 s each on 16 vCPUs (AMD EPYC).", "r²SCAN relaxation and search for lower states of the perfect supercell, in the DFT code (108 atoms): 186 s on 16 vCPUs (AMD EPYC).", "r²SCAN relaxation and search for lower states, in the DFT code (108 atoms): 310 s on 16 vCPUs (AMD EPYC).", "RPBE relaxation and search for lower states of the perfect supercell, in the DFT code (108 atoms): 114 s on 16 vCPUs (AMD EPYC).", "RPBE relaxation and search for lower states, in the DFT code (108 atoms): 466 s on 16 vCPUs (AMD EPYC)."]}